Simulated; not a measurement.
{"material": "A free film of monoclinic (P2₁/c) ZrO2 with (-111) faces, 6 layers of cations thick, at its crystal's own lattice, bare, doped with 1 × (1 Ta for Zr and 1 N for O) in the cell", "series": ["A free film of monoclinic (P2₁/c) ZrO2 with (-111) faces, 6 layers of cations thick, at its crystal's own lattice, bare, doped with 1 × (a dopant's neutral group) in the cell. What changes is the dopant.", "A free film of a compound in the phase monoclinic (P2₁/c) with (-111) faces, 6 layers of cations thick, at its crystal's own lattice, bare, doped with 1 × (1 Ta for the host's cation and 1 N for O) in the cell. What changes is the compound.", "A free film of ZrO2, 6 layers of cations thick, with 4 in each, at its crystal's own lattice, doped with 1 × (1 Ta for Zr and 1 N for O) in the cell. What changes is the phase and its face."], "method": "Plane-wave PAW DFT in VASP 6.6.1, with static nuclei and a 600 eV cutoff, on a neutral periodic film of Zr23TaO47N with 14 Å of vacuum and a dipole correction. It was cut from the crystal's r²SCAN+rVV10 structure (indexed on a cell of 5.130, 5.234 and 5.291 Å at 90.0°, 99.1° and 90.0°), with a face of 6.760 × 7.328 Å at 63.6°. Energies are on a 1×2 k-mesh that is shifted off Γ. Levels are on a 2×2 one with Γ, which can miss a band's edge, and so are HSE06's energies, as differences from r²SCAN+rVV10's. One-shot HSE06 is HSE06's energy and levels on r²SCAN+rVV10's orbitals, without self-consistency. There is no vibrational energy, substrate or electrode. The cell has 24 cation sites, 4 in each layer, so the dopants aren't dilute. At each depth the learned potential PET-MAD, with an electrostatic term of ours, searched their sites and surroundings, from the undoped film's r²SCAN+rVV10 structure. The dopants stay in the named layers of cations, or for an anion beside them, and anything that only balances their charge may lie about a layer further. The middle is only 2 layers under a face's, so it isn't the bulk. It is both central layers, which dopants may share, so the sign of the vacuum's step there can depend on which the search took. r²SCAN+rVV10 relaxed the lowest few, with every atom free and steps from PET-MAD, and the other functionals' values are single points on the lowest that keeps the phase, or failing that the lowest. For the solution energy the undoped film takes up 1 cation of monoclinic TaON and gives off 1 cation of monoclinic ZrO2. By our own mark, a doped film keeps its phase if the bonds of the half of its cations that lie furthest from the dopants are, as vectors, within 0.16 Å of the undoped film's on average.", "known_errors": ["r²SCAN+rVV10's segregation energies, against 4 estimated from annealed surfaces (Y in ZrO2 and Al2O3, Ca in MgO and Mg in Al2O3): 143% off on average (our mark is 50%), and 3 are too large in size; 4 of 4 have the right sign. This missed our marks. Their trends across dopants, and the solution energies, are unchecked.", "The crystals' ionisation energies in HSE06, one-shot or self-consistent, against 9 from photoemission on oxides and GaN: 7% off on average (our mark is 10%), and 3 are too large in size; the changes between them are 71% off (mark 50%), and 24 of 27 go the right way. This missed our marks.", "A search with twice the effort, from another seed, found a lower form, by over 0.05 eV a cell, in 3 of 35 of the dopants' depths that keep their phase. The largest gain was 1.05 eV a cell, or 70% of their mean solution energy.", "In PBEsol, Quantum ESPRESSO's energies for each area differ from VASP's by 1.1% on average, in 82 of our bare films.", "On average over the 319 of our bare ZrO2 films that had both, one-shot HSE06 differs from self-consistent HSE06 by 0.2% in the energy for each area, +0.05 eV (+0.6%) in the ionisation energy and +0.12 eV (+2.4%) in the gap.", "A dopant's own empty level may be further off. One-shot gaps are wider than self-consistent ones by 10% in TiO2, 32% in CeO2, and within 5% of them in our other compounds that had both.", "A doped film often has several nearly tied forms, and which is lowest can change the vacuum's step by 1 eV, or as much as its whole size."], "thickness_at_the_crystal's_density_nm": 1.9, "segregation_energy_eV_per_Ta": {"about": "The film's energy with the dopants there, over that with them in its middle.", "in the top layer": {"r²SCAN+rVV10": -0.388, "r²SCAN": -0.412, "PBEsol": -0.391, "LDA": -0.39, "one-shot HSE06": -0.439, "methods_agree_on_the_sign": "yes"}, "in the second layer": {"r²SCAN+rVV10": -0.205, "r²SCAN": -0.2, "PBEsol": -0.204, "LDA": -0.231, "one-shot HSE06": -0.214, "methods_agree_on_the_sign": "yes"}}, "about_the_edges": "Against the vacuum beside each face. The film's own edges are its last filled and first empty levels, wherever in the film they lie.", "the_undoped_film's_own_edges_eV": {"r²SCAN+rVV10": {"top": {"ionisation_energy": 6.85, "electron_affinity": 2.96}, "bottom": {"ionisation_energy": 6.85, "electron_affinity": 2.95}, "gap": 3.89}, "one-shot HSE06": {"top": {"ionisation_energy": 7.6, "electron_affinity": 2.52}, "bottom": {"ionisation_energy": 7.59, "electron_affinity": 2.52}, "gap": 5.08}}, "about_the_sites": "Coordinations are Hoppe's effective ones, with their weighted bond lengths, and charges are Bader's.", "with_the_dopants": {"in the top layer": {"search": "PET-MAD relaxed 572 starts, of which 0 left the phase, and r²SCAN+rVV10 relaxed 3. The others ended +0.25 and +0.35 eV from this one.", "r²SCAN+rVV10_change_in_the_bonds_far_from_them_A": 0.01, "that_change_in_each_layer_from_the_top_A": [0.11, 0.06, 0.03, 0.01, 0.01, 0.01], "solution_energy_eV_per_Ta": {"r²SCAN+rVV10": 0.126, "r²SCAN": 0.072, "PBEsol": 0.112, "LDA": 0.164, "one-shot HSE06": 0.085, "methods_agree_on_the_sign": "yes"}, "change_from_the_undoped_film_in_the_top's_vacuum_over_the_bottom's_eV": {"r²SCAN+rVV10": -0.2, "r²SCAN": -0.2, "PBEsol": -0.18, "LDA": -0.17}, "the_film's_own_edges_eV": {"r²SCAN+rVV10": {"top": {"ionisation_energy": 6.64, "electron_affinity": 2.8}, "bottom": {"ionisation_energy": 6.84, "electron_affinity": 3.0}, "gap": 3.84}, "one-shot HSE06": {"top": {"ionisation_energy": 7.39, "electron_affinity": 2.37}, "bottom": {"ionisation_energy": 7.59, "electron_affinity": 2.57}, "gap": 5.02}}, "r²SCAN+rVV10_sites": [{"what": "Ta", "depth_under_the_top_layer_A": 0.31, "coordination": 5.6, "bond_A": 2.017, "bader_charge_e": 2.8}, {"what": "N", "depth_under_the_top_layer_A": 2.2, "distances_to_those_before_A": [1.91], "as": "1 N on 4 cations at 2.15 Å, -1.60 e"}]}, "in the second layer": {"search": "PET-MAD relaxed 592 starts, of which 0 left the phase, and r²SCAN+rVV10 relaxed 3. The others ended +0.10 and +0.12 eV from this one.", "r²SCAN+rVV10_change_in_the_bonds_far_from_them_A": 0.01, "that_change_in_each_layer_from_the_top_A": [0.07, 0.1, 0.04, 0.02, 0.01, 0.0], "solution_energy_eV_per_Ta": {"r²SCAN+rVV10": 0.31, "r²SCAN": 0.284, "PBEsol": 0.299, "LDA": 0.323, "one-shot HSE06": 0.31, "methods_agree_on_the_sign": "yes"}, "change_from_the_undoped_film_in_the_top's_vacuum_over_the_bottom's_eV": {"r²SCAN+rVV10": 0.12, "r²SCAN": 0.12, "PBEsol": 0.11, "LDA": 0.11}, "the_film's_own_edges_eV": {"r²SCAN+rVV10": {"top": {"ionisation_energy": 6.86, "electron_affinity": 3.06}, "bottom": {"ionisation_energy": 6.74, "electron_affinity": 2.94}, "gap": 3.8}, "one-shot HSE06": {"top": {"ionisation_energy": 7.52, "electron_affinity": 2.62}, "bottom": {"ionisation_energy": 7.4, "electron_affinity": 2.5}, "gap": 4.9}}, "r²SCAN+rVV10_sites": [{"what": "Ta", "depth_under_the_top_layer_A": 3.03, "coordination": 6.7, "bond_A": 2.067, "bader_charge_e": 2.92}, {"what": "N", "depth_under_the_top_layer_A": 2.33, "distances_to_those_before_A": [2.04], "as": "1 N on 4 cations at 2.13 Å, -1.63 e"}]}, "in the middle": {"search": "PET-MAD relaxed 573 starts, of which 0 left the phase, and r²SCAN+rVV10 relaxed 3. Of PET-MAD's starts, 1 came from the forms that like dopants or hosts take. The others ended +0.05 and +0.07 eV from this one.", "r²SCAN+rVV10_change_in_the_bonds_far_from_them_A": 0.01, "that_change_in_each_layer_from_the_top_A": [0.01, 0.03, 0.08, 0.05, 0.02, 0.01], "solution_energy_eV_per_Ta": {"r²SCAN+rVV10": 0.514, "r²SCAN": 0.484, "PBEsol": 0.503, "LDA": 0.554, "one-shot HSE06": 0.524, "methods_agree_on_the_sign": "yes"}, "change_from_the_undoped_film_in_the_top's_vacuum_over_the_bottom's_eV": {"r²SCAN+rVV10": 0.12, "r²SCAN": 0.12, "PBEsol": 0.11, "LDA": 0.1}, "the_film's_own_edges_eV": {"r²SCAN+rVV10": {"top": {"ionisation_energy": 6.85, "electron_affinity": 3.11}, "bottom": {"ionisation_energy": 6.72, "electron_affinity": 2.98}, "gap": 3.74}, "one-shot HSE06": {"top": {"ionisation_energy": 7.45, "electron_affinity": 2.67}, "bottom": {"ionisation_energy": 7.33, "electron_affinity": 2.54}, "gap": 4.79}}, "r²SCAN+rVV10_sites": [{"what": "Ta", "depth_under_the_top_layer_A": 6.62, "coordination": 6.2, "bond_A": 2.053, "bader_charge_e": 2.88}, {"what": "N", "depth_under_the_top_layer_A": 5.52, "distances_to_those_before_A": [1.99], "as": "1 N on 4 cations at 2.17 Å, -1.63 e"}]}}, "r²SCAN+rVV10_structure_with_the_dopants_in_the_top_layer": {"cell_A": [[6.76, 0.0, 0.0], [3.255, 6.566, 0.0], [0.0, 0.0, 32.3]], "fractional_positions": {"O": "0.4766 0.8419 0.7839; 0.8550 0.9902 0.7694; 0.3752 0.4920 0.7633; 0.0979 0.1662 0.7535; 0.8325 0.5201 0.7492; 0.4886 0.1676 0.7252; 0.0445 0.6926 0.7185; 0.4108 0.8118 0.7070; 0.7812 0.2433 0.6875; 0.7022 0.8746 0.6690; 0.3905 0.5229 0.6515; 0.1107 0.9035 0.6432; 0.7934 0.5477 0.6259; 0.3529 0.0704 0.6196; 0.7146 0.1873 0.6091; 0.0874 0.6083 0.5873; 0.4479 0.7257 0.5756; 0.0086 0.2472 0.5698; 0.6896 0.8954 0.5544; 0.4132 0.2719 0.5431; 0.0952 0.9196 0.5279; 0.6558 0.4410 0.5221; 0.0140 0.5619 0.5103; 0.3935 0.9725 0.4890; 0.7514 0.0939 0.4774; 0.3116 0.6164 0.4716; 0.9933 0.2642 0.4567; 0.7169 0.6395 0.4446; 0.3990 0.2879 0.4300; 0.9589 0.8094 0.4238; 0.3171 0.9321 0.4120; 0.6941 0.3434 0.3908; 0.0578 0.4605 0.3794; 0.6143 0.9871 0.3733; 0.2994 0.6313 0.3590; 0.0206 0.0103 0.3465; 0.7071 0.6574 0.3318; 0.2621 0.1807 0.3250; 0.6218 0.2909 0.3131; 0.0081 0.7090 0.2934; 0.3624 0.8361 0.2826; 0.9164 0.3605 0.2766; 0.5923 0.0047 0.2514; 0.3243 0.3682 0.2448; 0.0259 0.0344 0.2329; 0.5601 0.5452 0.2296; 0.9389 0.6767 0.2161", "Zr": "0.2208 0.8363 0.7557; 0.7289 0.2839 0.7475; 0.6834 0.8399 0.7394; 0.5071 0.2091 0.6580; 0.0296 0.6627 0.6501; 0.4675 0.7616 0.6441; 0.9939 0.2105 0.6360; 0.8099 0.5855 0.5595; 0.3347 0.0322 0.5510; 0.7689 0.1343 0.5465; 0.2934 0.5823 0.5383; 0.1133 0.9536 0.4610; 0.6378 0.4008 0.4533; 0.0723 0.5031 0.4483; 0.5972 0.9498 0.4399; 0.4160 0.3225 0.3637; 0.9414 0.7713 0.3552; 0.3809 0.8667 0.3492; 0.8988 0.3231 0.3420; 0.2394 0.1394 0.2606; 0.7293 0.6900 0.2602; 0.6797 0.2479 0.2520; 0.1931 0.6917 0.2436", "Ta": "0.1661 0.3885 0.7346", "N": "0.1478 0.3519 0.6763"}}, "run_times": ["a crystal's r²SCAN+rVV10 relaxation in VASP, with steps from PET-MAD (12 atoms): 274 s on 16 vCPUs (AMD EPYC).", "a search of the faces with the learned potential PET-MAD, 2 runs (72 atoms): 107 to 313 s each on 16 vCPUs (Intel Xeon).", "a film's r²SCAN+rVV10 relaxation in VASP, with steps from PET-MAD, 10 runs (72 atoms): 782 to 1,790 s each on 16 vCPUs (AMD EPYC).", "a search of the dopants' sites with the learned potential PET-MAD, 12 runs (72 atoms): 154 to 306 s each on 32 vCPUs (AMD EPYC, Intel Xeon).", "a film's single points in VASP, in r²SCAN+rVV10, r²SCAN, PBEsol and the LDA, with Bader's charges by critic2, 4 runs (72 atoms): 1,437 to 2,290 s each on 16 vCPUs (AMD EPYC, Intel Xeon).", "a film's one-shot HSE06 single point in VASP, after one in r²SCAN+rVV10, 4 runs (72 atoms): 1,086 to 1,618 s each on 32 vCPUs (AMD EPYC, Intel Xeon).", "a crystal's single points in VASP, in r²SCAN+rVV10, r²SCAN, PBEsol and the LDA, with Bader's charges by critic2, 2 runs (12 atoms): 253 to 302 s each on 8 vCPUs (AMD EPYC).", "a crystal's one-shot HSE06 single point in VASP, after one in r²SCAN+rVV10, 3 runs (12 atoms): 154 to 276 s each on 8 vCPUs (AMD EPYC).", "a crystal's r²SCAN+rVV10 relaxation in VASP, with steps from PET-MAD (12 atoms): 499 s on 8 vCPUs (AMD EPYC).", "a crystal's single points in VASP, in r²SCAN+rVV10, r²SCAN, PBEsol and the LDA, with Bader's charges by critic2 (12 atoms): 179 s on 16 vCPUs (AMD EPYC).", "a search of the dopants' sites with the learned potential PET-MAD (72 atoms): 24 s on 8 vCPUs (AMD EPYC)."]}